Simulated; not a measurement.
{"formula": "TlCaP3O9", "space_group": "P-6c2", "property": "refractive index and optical absorption", "method": {"name": "r²SCAN by independent particles, moved to HSE06's gap, without excitons, local fields, phonons or spin–orbit coupling", "program": "dft", "known_error": "In our tests on 54 crystals with direct gaps over 1.2 eV, it missed the refractive index measured below the gap by 3% on average, while Abbe numbers were about a quarter too high, and absorption near the edge was often only half the measured."}, "notes": ["If p, d or f levels of Tl form a band edge, spin–orbit coupling mixes them, which can shrink the spread between polarisations.", "The onsets share the error of HSE06's gap. In our tests on 56 compounds of Tl, Pb or Bi, HSE06 without spin–orbit coupling missed the measured gap by 0.5 eV on average, and was usually too wide.", "The remaining notes are on the crystal's structure and ground state.", "The gap in r²SCAN is typically 20 to 30% too narrow, by our tests.", "With spin–orbit coupling a gap in r²SCAN is usually too narrow, so it needn't be nearer the real one than the gap without."], "caution": "Some of these results are doubtful; see the notes after them.", "values": {"refractive_index_at_long_wavelengths": 1.63, "electronic_permittivity": 2.67, "refractive_index_at_589_nm": 1.65, "refractive_index_at_589_nm_by_polarisation": {"across c": 1.64, "along c": 1.67}, "birefringence_at_long_wavelengths": 0.026, "birefringence_at_589_nm": 0.028, "abbe_number": 51, "onset_of_direct_absorption_at_1_per_μm_eV": 5.94, "onset_above_band_gap_eV": 0.27, "onset_of_direct_absorption_at_10_per_μm_eV": 6.01, "direct_absorption_at_589_nm_per_μm": 0, "efficiency_of_an_ideal_solar_cell_0.5_μm_thick_by_direct_absorption_percent": 0.0}, "structure": {"cell": {"a": 6.905, "c": 10.494}, "sites": [["Tl", "2a", 0, 0, 0], ["Ca", "2c", "1/3", "2/3", 0], ["P", "6k", 0.4437, 0.0642, 0.25], ["O", "6k", 0.4402, 0.2945, 0.25], ["O", "12l", 0.0542, 0.3971, 0.1283]], "relaxed_in": "r²SCAN", "starting_structure": "a guess, made by putting other elements into another crystal's structure, and relaxing or resizing it with learned potentials"}, "ground_state": {"method": "r²SCAN", "program": "dft", "energy_above_hull_meV_per_atom": 0, "magnetic_order": "none"}, "notes_on_the_results": {"notes": ["Every transition is moved up by 0.80 eV, which makes the least direct gap 5.94 eV, as in HSE06. The band gap in HSE06 is 5.67 eV, and without phonons nothing is absorbed between the two.", "The transition across r²SCAN's least direct gap, at Γ, is allowed: its Kane energy 2|p|²/m is 1.67 eV, as a mean over polarisations (0.00 across c and 5.0 along c).", "Some polarisation reaches 1 per μm at 5.94 eV, and at 6.81 eV all of them do, a spread of 0.87 eV. By axis, it is first reached at 6.81 eV across c and 5.94 eV along c.", "Up to 13 eV, the mean ε₂, smoothed by 0.1 eV, has peaks of 0.64 at 6.1 eV, 3.2 at 7.8 eV, 1.8 at 8.5 eV and 2.6 at 10.8 eV.", "Spin–orbit coupling, which is left out, narrows the least direct gap by 0.22 eV, and may move the onsets by as much."]}, "run_times": {"this_property": ["HSE06 single point with band energies (28 atoms, 18 k-points, bands at 2 k-points): 71 s on 16 vCPUs (Intel Xeon).", "r²SCAN single point with independent-particle optics (28 atoms, 48 k-points, 192 bands, k·p interpolation between the k-points): 2.4 min on 4 vCPUs (Intel Xeon).", "r²SCAN single point with independent-particle optics (28 atoms, 48 k-points, 1 k-point for the optics, 66 empty bands): 58 s on 4 vCPUs (Intel Xeon).", "Together these used 32 vCPU-minutes."]}}